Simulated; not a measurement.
{"material": "amorphous SiO₂/largely crystalline HfO₂ with an oxide layer of 75% Yb and 25% Ti", "family": "dipole layers between amorphous silica and largely crystalline hafnia", "design": {"dopant": "Ti", "codopant": "Yb", "share": 75}, "added_cations_1e14_per_cm2": {"Ti": 1.81, "Yb": 5.44}, "method": "Learned potentials made this structure. NEP89 quenched the two films, and PET-MAD relaxed them, and then, with every mass set to 25 u, melted the middle of the stack at 5000 K, held it at 3200 K for 4.5 ps, cooled it to 1400 K in 9 ps and then to 100 K, and relaxed it. r²SCAN in VASP at 420 eV (PAW, Γ point, dipole correction) then relaxed it for up to 12 steps, towards 0.12 eV/Å. Atoms tagged 0 stayed where the potentials put them, and those tagged 2 moved as one body. A threshold shift is the vacuum step of a blank, which is the same stack with a layer of HfO₂, less this stack's. The learned potential is poor for open 4f shells, so it melted Lu in place of Yb, and only the DFT relaxation tells the two apart. There Yb is trivalent, with its 4f electrons held in the core, so their levels are left out of the gap. Our DFT code has no PAW file of Eu, Gd or Yb with 4f in the core, so VASP calculated these cells. The undoped ones are our DFT code's.", "check_against_measurements": "This method missed its check: for six elements, differences between mean shifts were 0.32 V off, where 0.25 was allowed and predicting no change gives 0.44. That supports a large change's direction, and not its size. The other quantities are unchecked. Measured with Ti alone, in other stacks: about +0.25 V for 1 nm of its oxide (Maeng et al., Applied Physics Letters 96, 082905, 2010). No measured shift was compared for Yb.", "limits": "There is no silicon channel, gate metal or fixed charge, and the layer was put at the interface by hand. The potentials have no explicit long-range electrostatics. PET-MAD's energies favour large dipoles more than r²SCAN's do, so it probably exaggerates differences between layers. The slab's free faces can set its gap. The melt's height is fixed by an assumed volume for each oxide, which the added thickness mostly repeats.", "note": "This is one small glass. Its step scatters from glass to glass by 0.6 to 1.2 V, depending on the layer, so only the mean of many is a prediction. A state's shares are of its weight inside VASP's PAW spheres, and another division would give other shares.", "zero_of_the_shifts": "The blank only adds HfO₂ to HfO₂, which should shift nothing, yet its vacuum step lies 0.26 ± 0.05 V from that of the stack with no layer, for an unknown cause. So the zero of these shifts is unsure by about that much, and those from the blank were mostly more negative than the measured ones. This layer's mean shift is negative from the blank and positive from the stack with no layer, so the calculation doesn't show which way it moves a threshold.", "threshold_shift_of_all_cells_V": {"mean": -0.137, "standard_error": 0.068, "cells": 126, "mean_from_the_stack_with_no_layer": 0.123}, "r2SCAN": {"vacuum_step_hafnia_less_silica_eV": -2.043, "slab_gap_eV": 3.721, "highest_filled_state_shares": {"Si": 0.01, "O": 0.93, "Hf": 0.0, "Yb": 0.06, "Ti": 0.0}, "lowest_empty_state_shares": {"Si": 0.01, "O": 0.1, "Hf": 0.01, "Yb": 0.03, "Ti": 0.85}, "threshold_shift_V": 0.022, "largest_force_left_eV_per_angstrom": 0.129, "dopants": {"Ti": {"effective_coordination_number": 3.88, "oxygen_bond_angstrom": 1.835, "share_of_its_oxygens_on_Si": 0.38, "share_of_its_oxygens_on_Hf": 0.25}, "Yb": {"effective_coordination_number": 5.4, "oxygen_bond_angstrom": 2.199, "share_of_its_oxygens_on_Si": 0.35, "share_of_its_oxygens_on_Hf": 0.65}}, "Si_O_Si_bridges": 42, "oxygens_on_one_Si": 12, "O_O_bonds": 0}, "structure_from_the_learned_potentials": {"cell_angstrom": [10.5, 10.5, 29.0], "elements": "Si O O Si O O Si O O O O O O O O O O O Si Si O Si O O O O Si Si O O Si O O Si Si O Si O Si Si O O O O Si Si O O O O O O O Si Si O O O Si Si Si O O Si O O O Si O O O Si O Hf Hf O Hf O O O Hf O O Hf O O O O O O Hf Hf Hf O O O O Hf O Hf Hf O O Hf Hf O O Hf O Hf Hf O Hf O Hf O Hf O O O O O Hf O O Hf O O O Hf O O O O O O O O O O O Hf O Hf O O Yb O O Ti Yb Yb Ti Yb O O Yb O O Yb O O O O O", "tags": "110110010111001001101111011001000100010100000111100100100011011010001010111222122112212221121211222211121221122221121111221122121121211221221112111111111111111111111", "positions_angstrom": [[2.394, 0.236, 11.226], [3.463, 6.922, 9.685], [6.627, 9.704, 5.401], [6.4, 2.478, 16.062], [9.813, 5.829, 11.922], [6.718, 4.893, 7.595], [4.509, 2.993, 8.308], [5.862, 2.984, 9.213], [7.6, 8.615, 7.693], [3.966, 1.509, 14.241], [3.837, 8.874, 14.551], [7.974, 10.197, 9.665], [5.556, 5.339, 5.258], [1.045, 4.351, 5.919], [4.326, 9.533, 9.71], [8.348, 3.036, 8.258], [1.243, 9.675, 5.532], [7.779, 4.687, 10.119], [3.802, 8.243, 10.59], [0.204, 8.68, 6.309], [8.727, 3.728, 12.457], [9.182, 0.356, 10.537], [3.824, 1.055, 11.579], [10.404, 9.771, 10.403], [4.457, 6.346, 7.378], [6.056, 0.82, 16.174], [6.427, 7.546, 11.882], [7.862, 9.688, 6.478], [9.864, 2.401, 6.222], [0.996, 3.441, 10.839], [4.021, 10.445, 8.418], [7.293, 3.114, 5.81], [2.915, 6.08, 5.285], [0.768, 2.348, 9.723], [3.371, 5.82, 8.44], [4.822, 3.277, 6.729], [7.117, 3.914, 8.839], [9.787, 1.691, 9.869], [1.555, 5.878, 6.174], [8.302, 5.052, 11.624], [3.652, 4.265, 8.858], [3.831, 10.454, 5.298], [1.917, 5.953, 7.756], [3.85, 1.557, 8.507], [6.113, 4.17, 6.256], [3.094, 1.716, 12.883], [6.705, 7.987, 10.325], [1.481, 6.89, 13.137], [7.03, 8.428, 13.119], [1.891, 1.73, 6.15], [5.171, 9.845, 7.436], [1.77, 1.027, 9.956], [8.015, 0.734, 6.967], [0.844, 2.901, 6.655], [0.271, 7.204, 12.066], [9.223, 9.119, 5.8], [2.683, 10.059, 7.582], [0.941, 3.118, 8.268], [0.002, 8.446, 9.484], [7.752, 8.64, 9.291], [2.395, 0.167, 6.096], [4.779, 7.727, 11.81], [1.74, 0.77, 12.659], [8.362, 2.306, 6.788], [6.978, 2.658, 14.598], [4.749, 7.971, 5.379], [0.517, 7.113, 5.917], [4.431, 6.442, 5.764], [7.122, 6.072, 12.139], [0.293, 8.938, 7.916], [8.669, 0.554, 12.018], [5.069, 9.499, 5.837], [1.838, 7.763, 19.174], [3.518, 0.596, 18.572], [0.724, 2.006, 19.568], [3.515, 9.167, 21.922], [4.632, 7.419, 22.211], [5.997, 0.416, 23.684], [7.587, 2.552, 17.24], [3.513, 5.672, 21.923], [4.63, 0.418, 22.209], [4.736, 7.284, 19.967], [1.781, 0.13, 19.361], [7.296, 9.161, 23.312], [3.515, 2.17, 21.921], [0.056, 2.333, 14.228], [8.765, 5.665, 21.923], [6.041, 2.162, 21.725], [8.44, 0.412, 23.734], [10.311, 3.975, 19.828], [8.881, 4.024, 18.071], [2.047, 9.166, 23.316], [3.881, 3.849, 18.087], [3.191, 3.919, 23.735], [4.108, 6.009, 14.305], [9.964, 0.476, 20.134], [8.44, 3.91, 23.733], [4.629, 3.92, 22.209], [8.444, 7.413, 23.74], [7.292, 2.161, 23.31], [6.253, 5.627, 19.509], [9.856, 8.304, 12.855], [2.566, 2.503, 19.06], [2.044, 2.168, 23.311], [0.833, 5.9, 19.607], [0.748, 3.918, 23.685], [8.766, 9.161, 21.922], [3.537, 7.234, 18.235], [7.312, 0.484, 19.139], [9.884, 7.413, 22.214], [9.88, 3.913, 22.21], [0.795, 9.156, 21.732], [7.295, 5.662, 23.312], [9.704, 4.309, 16.197], [0.366, 9.193, 19.577], [3.196, 7.42, 23.742], [6.333, 2.115, 19.659], [4.271, 9.171, 18.014], [8.595, 10.309, 14.924], [2.515, 5.347, 18.731], [6.043, 9.159, 21.728], [6.003, 7.413, 23.685], [0.682, 3.038, 15.935], [7.366, 7.364, 19.565], [5.998, 3.916, 23.683], [2.044, 5.668, 23.315], [4.845, 0.416, 20.142], [0.791, 2.162, 21.727], [4.944, 2.071, 18.242], [8.414, 7.464, 17.823], [6.042, 5.663, 21.727], [7.07, 8.829, 17.368], [0.792, 5.662, 21.729], [2.33, 7.114, 16.186], [10.186, 6.029, 17.947], [3.19, 0.419, 23.734], [8.764, 2.16, 21.919], [2.914, 0.596, 16.654], [0.753, 7.412, 23.69], [0.749, 0.418, 23.685], [2.567, 3.503, 16.548], [4.311, 0.018, 15.496], [10.018, 7.409, 20.156], [9.88, 0.412, 22.21], [9.064, 7.709, 9.498], [2.746, 3.279, 12.975], [3.649, 4.034, 14.767], [2.566, 9.108, 11.278], [9.672, 9.136, 17.967], [2.963, 7.29, 14.407], [6.09, 9.134, 19.452], [8.582, 1.831, 13.593], [8.585, 8.68, 14.127], [0.555, 3.957, 12.754], [7.6, 5.554, 17.797], [7.493, 3.808, 19.643], [8.126, 0.144, 17.163], [4.91, 3.982, 20.015], [9.034, 7.494, 15.56], [0.295, 6.224, 15.858], [4.9, 5.703, 17.934], [1.291, 4.685, 14.74], [5.167, 3.528, 16.261], [10.339, 2.276, 17.74], [0.795, 7.441, 10.525]]}, "structure_after_r2SCAN": {"cell_angstrom": [10.5, 10.5, 29.0], "elements": "Si O O Si O O Si O O O O O O O O O O O Si Si O Si O O O O Si Si O O Si O O Si Si O Si O Si Si O O O O Si Si O O O O O O O Si Si O O O Si Si Si O O Si O O O Si O O O Si O Hf Hf O Hf O O O Hf O O Hf O O O O O O Hf Hf Hf O O O O Hf O Hf Hf O O Hf Hf O O Hf O Hf Hf O Hf O Hf O Hf O O O O O Hf O O Hf O O O Hf O O O O O O O O O O O Hf O Hf O O Yb O O Ti Yb Yb Ti Yb O O Yb O O Yb O O O O O", "tags": "110110010111001001101111011001000100010100000111100100100011011010001010111222122112212221121211222211121221122221121111221122121121211221221112111111111111111111111", "positions_angstrom": [[2.198, 0.259, 11.19], [3.386, 6.945, 9.65], [6.627, 9.704, 5.401], [5.748, 2.641, 15.9], [9.552, 5.872, 11.924], [6.718, 4.893, 7.595], [4.509, 2.993, 8.308], [5.866, 2.976, 9.211], [7.6, 8.615, 7.693], [3.511, 1.538, 14.334], [3.384, 9.042, 14.498], [7.849, 10.208, 9.696], [5.556, 5.339, 5.258], [1.045, 4.351, 5.919], [4.284, 9.56, 9.727], [8.348, 3.036, 8.258], [1.243, 9.675, 5.532], [7.68, 4.779, 10.086], [3.662, 8.279, 10.542], [0.204, 8.68, 6.309], [8.383, 3.78, 12.436], [9.078, 0.371, 10.538], [3.593, 1.078, 11.659], [10.315, 9.8, 10.389], [4.457, 6.346, 7.378], [5.444, 0.997, 16.138], [6.205, 7.6, 11.829], [7.862, 9.688, 6.478], [9.864, 2.401, 6.222], [0.78, 3.503, 10.783], [4.021, 10.445, 8.418], [7.293, 3.114, 5.81], [2.915, 6.08, 5.285], [0.656, 2.372, 9.694], [3.371, 5.82, 8.44], [4.822, 3.277, 6.729], [7.117, 3.914, 8.839], [9.682, 1.686, 9.839], [1.555, 5.878, 6.174], [8.051, 5.132, 11.62], [3.652, 4.265, 8.858], [3.831, 10.454, 5.298], [1.917, 5.953, 7.756], [3.85, 1.557, 8.507], [6.113, 4.17, 6.256], [2.761, 1.709, 12.923], [6.558, 7.987, 10.278], [1.094, 7.055, 13.198], [6.731, 8.558, 13.031], [1.891, 1.73, 6.15], [5.171, 9.845, 7.436], [1.672, 1.074, 9.898], [8.015, 0.734, 6.967], [0.844, 2.901, 6.655], [-0.038, 7.278, 12.039], [9.223, 9.119, 5.8], [2.683, 10.059, 7.582], [0.941, 3.118, 8.268], [-0.081, 8.465, 9.475], [7.643, 8.656, 9.294], [2.395, 0.167, 6.096], [4.58, 7.75, 11.782], [1.436, 0.747, 12.586], [8.362, 2.306, 6.788], [6.395, 2.767, 14.459], [4.749, 7.971, 5.379], [0.517, 7.113, 5.917], [4.431, 6.442, 5.764], [6.863, 6.126, 12.131], [0.293, 8.938, 7.916], [8.566, 0.601, 12.021], [5.069, 9.499, 5.837], [1.075, 7.986, 19.041], [2.688, 0.898, 18.433], [-0.082, 2.218, 19.396], [2.641, 9.4, 21.709], [3.758, 7.652, 21.998], [5.124, 0.649, 23.47], [6.916, 2.768, 17.098], [2.64, 5.905, 21.71], [3.756, 0.65, 21.995], [3.922, 7.562, 19.786], [0.992, 0.38, 19.248], [6.422, 9.394, 23.099], [2.641, 2.403, 21.708], [-0.461, 2.358, 14.184], [7.892, 5.898, 21.71], [5.168, 2.395, 21.512], [7.566, 0.644, 23.521], [9.502, 4.203, 19.592], [8.126, 4.24, 17.858], [1.173, 9.399, 23.103], [3.142, 4.096, 17.965], [2.317, 4.152, 23.522], [3.639, 6.148, 14.314], [9.152, 0.691, 19.94], [7.566, 4.143, 23.52], [3.756, 4.153, 21.996], [7.571, 7.646, 23.527], [6.418, 2.394, 23.096], [5.499, 5.85, 19.337], [9.497, 8.39, 12.732], [1.761, 2.747, 18.907], [1.171, 2.401, 23.098], [0.058, 6.144, 19.401], [-0.125, 4.151, 23.472], [7.893, 9.394, 21.709], [2.761, 7.449, 18.071], [6.521, 0.715, 19.002], [9.01, 7.646, 22.001], [9.006, 4.146, 21.996], [-0.078, 9.389, 21.518], [6.421, 5.895, 23.099], [9.124, 4.472, 16.082], [-0.377, 9.426, 19.41], [2.322, 7.653, 23.529], [5.547, 2.333, 19.485], [3.559, 9.433, 17.725], [8.086, 10.53, 14.875], [1.754, 5.584, 18.566], [5.169, 9.392, 21.514], [5.129, 7.646, 23.472], [0.078, 3.144, 15.857], [6.562, 7.58, 19.422], [5.125, 4.149, 23.47], [1.17, 5.901, 23.102], [4.021, 0.618, 19.948], [-0.082, 2.394, 21.514], [4.154, 2.304, 18.092], [7.763, 7.686, 17.78], [5.169, 5.896, 21.514], [6.434, 9.042, 17.256], [-0.081, 5.895, 21.516], [1.734, 7.277, 16.136], [9.511, 6.3, 17.725], [2.317, 0.652, 23.52], [7.89, 2.394, 21.706], [2.142, 0.802, 16.532], [-0.121, 7.646, 23.477], [-0.125, 0.651, 23.471], [1.933, 3.674, 16.432], [3.711, 0.056, 15.661], [9.174, 7.64, 19.909], [9.007, 0.645, 21.996], [8.966, 7.752, 9.53], [2.332, 3.262, 12.94], [3.074, 4.187, 14.669], [2.403, 9.141, 11.165], [8.992, 9.381, 17.796], [2.516, 7.46, 14.404], [5.31, 9.367, 19.234], [8.057, 1.889, 13.532], [8.246, 8.903, 14.012], [0.154, 3.887, 12.67], [6.92, 5.804, 17.65], [6.674, 4.043, 19.446], [7.487, 0.375, 17.049], [4.098, 4.22, 19.855], [8.536, 7.712, 15.406], [-0.29, 6.358, 15.648], [4.156, 5.937, 17.786], [0.72, 4.757, 14.597], [4.564, 3.731, 16.139], [9.6, 2.375, 17.559], [0.644, 7.437, 10.549]]}, "run_times": ["melt and quench of 2 cells with the learned potential PET-MAD, 64 runs (165 atoms): 2,220 to 6,643 s each on 4 vCPUs (AMD EPYC, Intel Xeon).", "r²SCAN relaxation in VASP, 127 runs (165 atoms): 1,233 to 15,288 s each on 16 vCPUs (AMD EPYC, Intel Xeon).", "HSE06 single point in VASP, 4 runs (165 atoms): 1,239 to 1,842 s each on 16 vCPUs (AMD EPYC, Intel Xeon)."]}